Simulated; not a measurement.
{"formula": "C16H12CoN2O6", "space_group": "P2_1/c", "property": "band gap and magnetic moments under pressure", "method": {"name": "r²SCAN+rVV10, from cells of slightly less and more volume with the shape and atoms relaxed, at 0 K", "program": "dft", "known_error": "In our tests of r²SCAN on nine mostly stiff crystals without moments, the gap's dE/d ln V was on average 1.0 eV from the measured one and its dE/dP 7 meV per GPa, though a soft crystal's error per GPa can be many times that, and those tests say nothing of a magnet's slopes."}, "notes": ["Its molecules, chains or layers are only weakly bound to one another, so the modulus, and any slope per GPa, is rough.", "The remaining notes are on the crystal's structure and ground state.", "Without a U, the gap in r²SCAN+rVV10 of a compound with moments on an open d shell can be several times too narrow.", "r²SCAN+rVV10 can choose the wrong magnetic order, or give one to a crystal that really has none."], "caution": "The crystal's structure or ground state is in some doubt; see the notes after the results.", "structure": {"cell": {"a": 15.193, "b": 6.618, "c": 7.222, "beta": 95.13}, "sites": [["N", "4e", 0.4655, 0.2153, 0.7874], ["H", "4e", 0.0293, 0.1425, 0.3968], ["H", "4e", 0.0706, 0.1297, 0.6039], ["H", "4e", 0.2063, 0.0893, 0.9001], ["H", "4e", 0.2235, 0.0544, 0.3687], ["H", "4e", 0.36, 0.1031, 0.0562], ["H", "4e", 0.376, 0.043, 0.5314], ["Co", "2a", 0, 0, 0], ["C", "4e", 0.1175, 0.7437, 0.2723], ["C", "4e", 0.207, 0.7334, 0.3732], ["C", "4e", 0.2446, 0.5474, 0.4266], ["C", "4e", 0.2541, 0.588, 0.9111], ["C", "4e", 0.3293, 0.539, 0.5137], ["C", "4e", 0.3385, 0.5937, 0.0003], ["C", "4e", 0.3763, 0.7191, 0.5498], ["C", "4e", 0.4636, 0.7144, 0.6394], ["O", "4e", 0.0617, 0.2198, 0.4967], ["O", "4e", 0.0677, 0.5867, 0.2667], ["O", "4e", 0.0949, 0.5922, 0.6955]], "relaxed_in": "r²SCAN+rVV10", "starting_structure": "a measured one from the Crystallography Open Database"}, "values": {"gap_slope_with_pressure_meV_per_GPa": -59.0, "gap_slope_with_log_volume_eV": 1.14, "least_direct_gap_slope_with_log_volume_eV": 1.14, "log_moment_slope_with_log_volume": 0.0, "hydrostatic_bulk_modulus_GPa": 19.3}, "ground_state": {"method": "r²SCAN+rVV10", "program": "dft", "energy_above_hull_meV_per_atom": 214, "band_gap_eV": 1.68, "magnetic_order": "ferromagnetic", "kind_of_order_is_decided_in_this_method": false}, "notes_on_the_results": {"notes": ["With 2% less and more volume (steps of 0.02 in ln V), and the shape and atoms relaxed, in the same magnetic order, the pressure changes by +0.42 and −0.36 GPa, which is a bulk modulus of 19.3 GPa. Each 1% of volume changes a by 0.38%, b by 0.37% and c by 0.31%, and the angles too.", "The r²SCAN+rVV10 gap changes by −23 meV when squeezed and by +23 meV when stretched, so dE/d ln V is 1.14 eV and dE/dP is −59.0 meV per GPa.", "The gap stays direct, so the least direct gap has nearly the same slope.", "The integral of the spin density's size, which is 0.08 μB per atom, changes by +0.01% when squeezed and by −0.01% when stretched, so d ln m/d ln V is 0.00. The net moment doesn't change.", "The remaining notes are on the crystal's structure and ground state.", "The magnetic order is undecided, since the lowest states are too close to rank with confidence."]}, "run_times": {"this_property": ["r²SCAN+rVV10 relaxation in a fixed cell, 9 runs (74 atoms, 60 k-points, spin-polarised): from 1.7 min (1 step) to 4.2 min (7 steps) on 16 vCPUs, summing to 29 min.", "r²SCAN+rVV10 single point with band energies, 3 runs (74 atoms, 60 k-points, bands at 24 k-points, spin-polarised): 63 s to 2.0 min each on 16 vCPUs (Intel Xeon), summing to 4.1 min.", "Together these used 8.8 vCPU-hours."]}}